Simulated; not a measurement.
{"formula": "CuAs2O6", "space_group": "C2/c", "property": "phonon spectrum", "method": {"name": "harmonic phonons by finite displacements in r²SCAN", "program": "Our DFT code for the forces and phonopy 4.13 for the interpolation, with our own scripts for the force constants and sums", "known_error": "In our tests of r²SCAN, 11 of 136 crystals with a measured structure had an imaginary mode, and in 7 crystals whose lowest mode was at 20i to 73i cm⁻¹, VASP's lay within 9 cm⁻¹ of it."}, "notes": ["The force constants are from frozen waves at 6 distinct wavevectors, on a superlattice that is at least 10 Å across.", "The LO–TO splitting is from Born charges and ε∞ found by perturbation theory in our DFT code with PBEsol+U, on the crystal as relaxed in PBEsol+U, with a U of 7 eV on Cu, so the longitudinal modes and the highest frequency are less sure than the rest.", "The optical frequencies at Γ are without the shift of the longitudinal modes.", "The zone's boundary is listed only where a wave doubles the cell.", "The dispersion's lines are in the reciprocal axes of the conventional cell, and run from Γ up to the wave that doubles the primitive cell. A point with * is interpolated, which is least sure for the lowest branches, and can make a real mode imaginary. At ζ = 0 the longitudinal modes have their shift for that direction.", "A negative frequency is an imaginary one.", "Wavevectors q are in the reciprocal axes of the conventional cell.", "The remaining notes are on the crystal's structure and ground state.", "r²SCAN can choose the wrong magnetic order, or give one to a crystal that really has none."], "caution": "Some of these results are doubtful; see the notes after them.", "values": {"has_imaginary_modes": true, "most_imaginary_frequency_cm-1": -48, "most_imaginary_at": "q = (1, 0, 0)", "highest_frequency_cm-1": 982, "optical_frequencies_at_gamma_cm-1": [76, 89, 92, 96, 100, 122, 151, 160, 167, 171, 182, 189, 213, 217, 218, 226, 234, 258, 258, 263, 273, 276, 285, 286, 304, 329, 332, 342, 348, 353, 384, 425, 439, 491, 500, 518, 520, 535, 554, 742, 745, 799, 811, 821, 878, 885, 893, 914, 917, 922, 926], "highest_longitudinal_frequency_at_gamma_cm-1": 982, "frequencies_at_zone_boundary_cm-1": {"q = (1, 0, 0)": [-48, 25, 60, 70, 81, 83, 95, 119, 122, 127, 142, 160, 162, 165, 183, 189, 203, 223, 230, 231, 234, 273, 274, 276, 281, 297, 300, 305, 320, 326, 343, 348, 352, 392, 431, 450, 494, 497, 515, 524, 531, 566, 742, 745, 811, 813, 823, 868, 888, 896, 904, 906, 922, 971], "q = (1/2, 1/2, 0)": [46, 56, 58, 72, 79, 88, 90, 122, 125, 139, 140, 163, 164, 173, 186, 186, 211, 224, 236, 239, 250, 259, 268, 268, 279, 290, 308, 312, 315, 322, 349, 355, 372, 380, 426, 448, 493, 501, 515, 522, 535, 560, 742, 745, 807, 811, 842, 871, 886, 898, 908, 915, 931, 965], "q = (1/2, 1/2, 1/2)": [51, 72, 88, 94, 99, 112, 116, 119, 135, 145, 171, 172, 188, 190, 194, 202, 204, 225, 231, 240, 243, 250, 253, 265, 277, 283, 293, 309, 309, 314, 334, 361, 373, 385, 444, 458, 491, 499, 522, 525, 540, 540, 796, 802, 814, 821, 849, 860, 870, 872, 910, 918, 922, 938], "q = (0, 0, 1/2)": [68, 68, 86, 86, 114, 114, 122, 122, 143, 143, 182, 182, 189, 189, 193, 193, 220, 220, 232, 232, 250, 250, 253, 253, 290, 290, 295, 295, 320, 320, 348, 348, 373, 373, 458, 458, 491, 491, 525, 525, 539, 539, 796, 796, 818, 818, 858, 858, 879, 879, 918, 918, 925, 925], "q = (1, 0, 1/2)": [71, 71, 82, 82, 100, 100, 123, 123, 135, 135, 151, 151, 189, 189, 201, 201, 208, 208, 239, 239, 241, 241, 250, 250, 279, 279, 306, 306, 329, 329, 341, 341, 383, 383, 447, 447, 491, 491, 520, 520, 546, 546, 801, 801, 821, 821, 850, 850, 869, 869, 900, 900, 937, 937]}, "dispersion_cm-1": {"(ζ, 0, 0)": {"ζ = 0": [0, 0, 0, 76, 90, 92, 96, 100, 122, 151, 160, 169, 171, 182, 189, 213, 217, 218, 234, 241, 258, 263, 268, 273, 276, 285, 295, 304, 329, 332, 344, 348, 353, 384, 425, 446, 491, 500, 518, 520, 546, 554, 742, 745, 799, 811, 866, 878, 885, 893, 914, 917, 926, 954], "ζ = 1/2*": [-33, 46, 61, 72, 80, 87, 98, 110, 120, 140, 150, 162, 166, 184, 188, 196, 202, 220, 222, 238, 248, 271, 271, 272, 277, 294, 296, 314, 319, 329, 346, 348, 353, 388, 427, 450, 490, 500, 516, 523, 538, 560, 743, 745, 804, 813, 848, 878, 881, 900, 906, 911, 923, 965], "ζ = 1": [-48, 25, 60, 70, 81, 83, 95, 119, 122, 127, 142, 160, 162, 165, 183, 189, 203, 223, 230, 231, 234, 273, 274, 276, 281, 297, 300, 305, 320, 326, 343, 348, 352, 392, 431, 450, 494, 497, 515, 524, 531, 566, 742, 745, 811, 813, 823, 868, 888, 896, 904, 906, 922, 971]}, "(0, ζ, 0)": {"ζ = 0": [0, 0, 0, 76, 89, 96, 100, 103, 122, 151, 160, 167, 171, 182, 189, 213, 218, 222, 226, 234, 258, 261, 273, 276, 281, 285, 286, 304, 332, 342, 343, 353, 378, 384, 425, 439, 500, 501, 518, 520, 535, 554, 742, 745, 799, 814, 821, 878, 893, 906, 914, 917, 922, 982], "ζ = 1/2*": [15, 43, 65, 71, 80, 91, 94, 120, 121, 139, 151, 158, 162, 180, 184, 198, 209, 225, 226, 233, 250, 267, 268, 277, 281, 286, 302, 304, 320, 325, 351, 353, 368, 386, 429, 445, 497, 499, 515, 522, 534, 561, 742, 745, 807, 813, 821, 882, 883, 905, 907, 912, 921, 979], "ζ = 1": [-48, 25, 60, 70, 81, 83, 95, 119, 122, 127, 142, 160, 162, 165, 183, 189, 203, 223, 230, 231, 234, 273, 274, 276, 281, 297, 300, 305, 320, 326, 343, 348, 352, 392, 431, 450, 494, 497, 515, 524, 531, 566, 742, 745, 811, 813, 823, 868, 888, 896, 904, 906, 922, 971]}, "(0, 0, ζ)": {"ζ = 0": [0, 0, 0, 76, 92, 93, 96, 100, 122, 151, 160, 168, 171, 182, 192, 213, 217, 218, 234, 240, 258, 263, 272, 273, 276, 285, 293, 304, 329, 332, 348, 353, 353, 384, 425, 486, 491, 500, 518, 520, 535, 554, 745, 799, 800, 811, 865, 878, 885, 893, 914, 917, 926, 927], "ζ = 1/4*": [34, 48, 77, 79, 107, 110, 111, 138, 143, 147, 152, 162, 175, 188, 195, 201, 205, 221, 230, 236, 249, 255, 258, 279, 287, 290, 296, 304, 315, 326, 337, 360, 365, 378, 436, 477, 489, 498, 521, 525, 528, 552, 768, 803, 807, 809, 862, 873, 880, 888, 916, 917, 925, 927], "ζ = 1/2": [68, 68, 86, 86, 114, 114, 122, 122, 143, 143, 182, 182, 189, 189, 193, 193, 220, 220, 232, 232, 250, 250, 253, 253, 290, 290, 295, 295, 320, 320, 348, 348, 373, 373, 458, 458, 491, 491, 525, 525, 539, 539, 796, 796, 818, 818, 858, 858, 879, 879, 918, 918, 925, 925]}}, "density_of_states": {"bin_width_cm-1": 50, "percent_of_modes": [2, 8, 9, 11, 9, 11, 8, 5, 2, 4, 7, 1, 0, 0, 1, 2, 6, 6, 7, 1], "percent_imaginary": 0.2}, "mean_frequency_cm-1": null, "zero_point_energy_meV_per_atom": null, "vibrational_entropy_J_per_K_mol_atoms": null, "isochoric_heat_capacity_J_per_K_mol_atoms": null}, "structure": {"cell": {"a": 10.374, "b": 9.001, "c": 5.271, "beta": 111.12}, "sites": [["Cu", "4e", 0, 0.1022, 0.25], ["As", "8f", 0.218, 0.4011, 0.2546], ["O", "8f", 0.1101, 0.0789, 0.6311], ["O", "8f", 0.1439, 0.4966, 0.4563], ["O", "8f", 0.1552, 0.2324, 0.1987]], "relaxed_in": "r²SCAN", "starting_structure": "a calculated one from the Alexandria database"}, "ground_state": {"method": "r²SCAN", "program": "our DFT code", "energy_above_hull_meV_per_atom": 28, "magnetic_order": "antiferromagnetic"}, "notes_on_the_results": {"notes": ["There are imaginary modes at 1 of the 6 wavevectors that were calculated. The lowest calculated mode is 48i cm⁻¹ at the zone-boundary point q = (1, 0, 0). It has 57% of its kinetic energy on As and 41% on O, and moves the atoms mostly along b. O moves furthest. So the crystal would distort at 0 K, unless zero-point motion prevents it. Heat can make such a structure stable, which harmonic phonons can't show.", "The sums over the modes don't count as values, since they need every mode to be real. With every imaginary mode, which is 0.2% of all, taken as a real one of the same size, the sums over the zone give a mean frequency of 399 cm⁻¹, a zero-point energy of 74.3 meV per atom, and at 298 K an entropy of 20.0 and a heat capacity of 18.1 J/(K·mol of atoms). The lowest gap in the spectrum runs from 392 to 424 cm⁻¹.", "The forces are those of its calculated antiferromagnetic order at 0 K.", "The remaining notes are on the crystal's structure and ground state.", "The crystal lies 28 meV per atom above another structure of this formula, one from Alexandria in space group C2/m.", "Without a U, the gap in r²SCAN of a compound with moments on an open d shell can be several times too narrow."]}, "run_times": {"this_property": ["Our DFT code, r²SCAN single point, 125 runs (spin-polarised): from 29 s (18 atoms, 256 k-points) to 5.3 min (36 atoms, 128 k-points) on 16 vCPUs, summing to 4.0 h.", "Our DFT code, PBEsol+U single point, 4 runs (18 atoms, spin-polarised): from 19 s to 23 s (both of those: 45 k-points) on 4 vCPUs, summing to 81 s.", "Our DFT code, PBEsol+U single point (18 atoms, 175 k-points, spin-polarised): 30 s on 16 vCPUs (Intel Xeon).", "Our DFT code, PBEsol+U search for the lowest filling of the orbitals, 2 runs (18 atoms, 12 k-points, spin-polarised, light settings): 19 to 29 s each on 4 vCPUs.", "Our DFT code, PBEsol+U relaxation (18 atoms, 45 k-points, spin-polarised, 9 steps): 24 s on 16 vCPUs (AMD EPYC).", "Our DFT code, PBEsol+U single point with band energies, 3 runs (18 atoms, 175 k-points, spin-polarised): from 26 s (bands at 38 k-points) to 61 s (bands at 80 k-points) on 16 vCPUs, summing to 1.9 min.", "Our DFT code, PBEsol+U DFPT permittivity and Born charges with their ground state (18 atoms, 75 k-points, further k-points of its own for the field's response, spin-polarised): 64 s on 16 vCPUs (AMD EPYC).", "phonopy, phonon spectrum and thermal properties from given force constants (18 atoms): 5 s on 4 vCPUs (AMD EPYC).", "phonopy, phonon density of states from given force constants (18 atoms): 3 s on 4 vCPUs (AMD EPYC).", "phonopy, phonon dispersion from given force constants (18 atoms): 1 s on 4 vCPUs (AMD EPYC).", "Together these used 66 vCPU-hours."]}}